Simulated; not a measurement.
{"formula": "CaSiO3", "space_group": "P-1", "property": "point defect", "of": {"defect": "Ca vacancy", "site": ["Ca", "2i", 0.0289, 0.2509, 0.0054]}, "method": {"name": "HSE06 supercell at one k-point, with the atoms held where r²SCAN left them after a search in PBEsol, and corrected for its size", "program": "VASP 6.6.1, with our DFT code for the band gap and the permittivities, and pydefect 0.10.1 for the correction", "known_error": "This sort of defect wasn't checked systematically, but donors' levels deeper than 0.1 eV were 0.3 eV from measured ones on average, and anion vacancies' 0.5 eV; it binds localised holes less deeply than our study in r²SCAN, by up to 2 eV in the widest gaps."}, "notes": ["Only the nearest neighbours are listed, so longer bonds may be left out.", "The remaining notes are on the crystal's structure and ground state.", "The gap in r²SCAN is typically 20 to 30% too narrow, by our tests."], "caution": "Some of these results are doubtful; see the notes after them.", "structure": {"cell": {"a": 7.075, "b": 7.32, "c": 7.925, "alpha": 103.42, "beta": 95.33, "gamma": 90.05}, "sites": [["Ca", "2i", 0.0289, 0.2509, 0.0054], ["Ca", "2i", 0.2602, 0.9235, 0.6996], ["Ca", "2i", 0.2633, 0.4293, 0.7039], ["Si", "2i", 0.2302, 0.5462, 0.3152], ["Si", "2i", 0.2308, 0.1119, 0.3149], ["Si", "2i", 0.4434, 0.7763, 0.103], ["O", "2i", 0.0346, 0.5634, 0.1983], ["O", "2i", 0.0357, 0.036, 0.1963], ["O", "2i", 0.2348, 0.1266, 0.5183], ["O", "2i", 0.2358, 0.6328, 0.5199], ["O", "2i", 0.2724, 0.3208, 0.2801], ["O", "2i", 0.2998, 0.731, 0.9288], ["O", "2i", 0.3298, 0.2267, 0.9021], ["O", "2i", 0.4063, 0.6293, 0.2296], ["O", "2i", 0.4075, 0.9877, 0.2273]], "relaxed_in": "r²SCAN", "starting_structure": "a measured one from the Crystallography Open Database"}, "values": {"host_band_gap_eV": 6.66, "stable_charges": [2, 1, -1, -2], "transition_levels": [{"charges": "+2/+1", "above_valence_band_eV": 0.87, "below_conduction_band_eV": 5.79}, {"charges": "+1/-1", "above_valence_band_eV": 1.63, "below_conduction_band_eV": 5.03}, {"charges": "-1/-2", "above_valence_band_eV": 1.68, "below_conduction_band_eV": 4.98}]}, "ground_state": {"method": "r²SCAN", "program": "our DFT code", "energy_above_hull_meV_per_atom": 0, "magnetic_order": "none"}, "notes_on_the_results": {"notes": ["Charges from +4 to −2 were calculated, in a supercell of 60 atoms whose images lie 9.5 Å apart. There, at one mean-value k-point, away from Γ, VASP relaxed 56 defect structures with PBEsol, and then, with r²SCAN, the best at each charge that the defect held. A relaxation stops, often at its first step in the second functional, once it is predicted to gain under 4 meV more in the first or 8 meV in the second, and that gain is counted. One that runs out of steps may have up to 50 meV left. The size correction (after Kumagai and Oba) uses a static permittivity of 6.8 to 7.3 by axis. Of three sites it is on the one that is lowest at a charge of −2, by 0.35 and 0.67 eV in PBEsol. Its other charges were started only there, and on another site its levels may differ.", "VASP then ran HSE06 on five of the defect's structures and on the perfect cell, with the atoms held. Those are the states that were stable in r²SCAN or might become so, and the hybrid hasn't tested any other charge. The valence-band top is the perfect cell's highest level, moved by r²SCAN's step from its k-point to the true top, and the gap of 6.7 eV is HSE06's by our DFT code.", "As the Fermi level rises through the gap, the defect's charge goes from +2 to +1, then −1, then −2. (+2/+1) lies 0.87 eV above the valence-band top and 5.79 eV below the conduction-band bottom. (+1/−1) lies 1.63 eV above the valence-band top and 5.03 eV below the conduction-band bottom. It takes more than one electron at once (negative U), and there the charge 0 lies 1.11 eV higher. (−1/−2) lies 1.68 eV above the valence-band top and 4.98 eV below the conduction-band bottom.", "Counting from the valence-band top, the study from r²SCAN's energies, in the same gap, has (+2/+1) at 0.74 eV; (+1/−1) unsettled at 1.05 eV; (−1/−2) at 2.68 eV. That study's energy at a charge of −1 isn't plain r²SCAN's, whose self-interaction tends to spread a carrier. The trapped hole's energy is taken from its orbital, as calculated in the same structure without that carrier. Not all of that study's levels are settled.", "At a charge of −2, its 7 nearest O (at first 2.34 to 2.60 Å away) move by up to 0.3 Å outwards. At a charge of −1, with one unpaired electron and 90% of the atoms' spin on two O, its 7 nearest O (at first 2.34 to 2.60 Å away) move by up to 0.3 Å outwards. At a charge of +1, with one unpaired electron and 75% of the atoms' spin on one O, one O atom nearby moves 3.3 Å, into the empty site, and then has 1 O at 1.37 Å, while one other O atom moves 3.2 Å towards the site. At a charge of +2, one O atom nearby moves 3.6 Å, into the empty site, and then has 1 O at 1.46 Å and 1 Si at 1.71 Å, while one other O atom moves 2.5 Å towards the site, and 3 atoms have between them formed 2 O–O bonds of 1.46 Å.", "At a charge of +2, HSE06 leaves a force of 1.3 eV/Å, net of any in the perfect cell, on an atom, so that state might gain up to some tenths of an eV by relaxing. With self-interaction taken out, the study in r²SCAN traps a hole 2.68 eV from the valence-band top, at a charge of −1. Methods can differ by half an eV or more on such a carrier, even on one structure.", "At a charge of +2 and 0 at least one starting structure didn't settle, or rearranged the whole cell, and is left out. At a charge of 0 or above, the vacancy's holes can bond the anions around it in many ways. So further starting structures brought those anions together, or moved one towards the empty site. The most promising new structures, if any, were also relaxed in r²SCAN, and count where it finds them clearly lower. A still lower one isn't ruled out.", "In the study in r²SCAN, the last hole at a charge of +2 is bound hardly more deeply, if at all, than one that traps itself in the perfect crystal, which gains 1.13 eV with its self-interaction avoided. So it may belong or pass to the host, and that charge may not be stable. HSE06 often makes so wide a gap too narrow, by a few tenths of an eV or, in the widest, by over 2 eV, so levels may lie further from one edge or both than is given, and one just inside the true gap may be missed."]}, "run_times": {"this_property": ["Our DFT code, r²SCAN single point (30 atoms, 24 k-points): 17 s on 4 vCPUs (AMD EPYC).", "Our DFT code, HSE06 single point with band energies (30 atoms, 18 k-points, bands at 1 k-point): 2.3 min on 16 vCPUs (AMD EPYC).", "Our DFT code, r²SCAN single point with band energies (30 atoms, 48 k-points, bands at 4 k-points): 10 s on 16 vCPUs (AMD EPYC).", "Our DFT code, r²SCAN DFPT Γ-point phonons, permittivity and Born charges with their ground state (30 atoms, 24 k-points, further k-points of its own for the field's response): 79 s on 16 vCPUs (Intel Xeon).", "pydefect, finite-size charge corrections, 50 runs: 2 to 5 s each on 4 vCPUs, summing to 2.0 min.", "Its runs, timed or not, include those on the perfect crystal, and the semilocal search for the defect's structures."]}}